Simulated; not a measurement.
{"formula": "K4RhSbCl12", "space_group": "P4/mmm", "property": "band gap", "method": {"name": "HSE06, without phonons or spin–orbit coupling, but for the values that name the coupling", "program": "dft", "known_error": "In our tests on 13 compounds of Ru, Rh or Os without moments, to which it gave under 2.3 eV, HSE06's gap was always wider than the measured one, by 0.35 eV on average."}, "notes": ["Whether the gap is direct is left open, since the calculated cell is nearly 2 copies of a smaller one, whose bands it folds together.", "The change that spin–orbit coupling makes to the gap is from HSE06 made self-consistent with it."], "structure": {"cell": {"a": 6.865, "c": 9.885}, "sites": [["K", "4i", 0, 0.5, 0.2132], ["Rh", "1a", 0, 0, 0], ["Sb", "1d", 0.5, 0.5, 0.5], ["Cl", "2g", 0, 0, 0.2382], ["Cl", "2h", 0.5, 0.5, 0.2576], ["Cl", "4j", 0.2419, 0.2419, 0], ["Cl", "4k", 0.2545, 0.2545, 0.5]], "relaxed_in": "r²SCAN+rVV10", "starting_structure": "a guess, made by putting other elements into another crystal's structure, and relaxing or resizing it with learned potentials"}, "values": {"band_gap_eV": 1.34, "gap_type": null, "least_direct_gap_eV": null, "band_gap_with_spin_orbit_eV": 1.32}, "ground_state": {"method": "r²SCAN+rVV10", "program": "dft", "energy_above_hull_meV_per_atom": 0, "band_gap_eV": 0.23, "band_gap_with_spin_orbit_eV": 0.2, "magnetic_order": "none"}, "run_times": {"this_property": ["HSE06 single point (18 atoms, 32 k-points): 14 s on 16 vCPUs (AMD EPYC).", "HSE06 single point with band energies (18 atoms, 8 k-points, bands at 1 k-point): 15 s on 16 vCPUs (Intel Xeon).", "HSE06+SOC single point with band energies (18 atoms, 8 k-points, bands at 1 k-point): 46 s on 32 vCPUs (Intel Xeon).", "Together these used 32 vCPU-minutes."]}}